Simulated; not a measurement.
{"formula": "YCo2RhB2", "space_group": "Cmmm", "property": "electric field gradients and quadrupole couplings", "method": {"name": "r²SCAN", "program": "dft", "known_error": "In our tests on 74 crystals, none a known magnet or with a U, 83 quadrupole couplings lay typically 10% from the measured ones, but small ones can be far off, and in four salts with nearly degenerate d orbitals Fe's Mössbauer splittings were mostly 1.6 to 3 times too large."}, "notes": ["The gradients are for atoms at rest. Vzz is the tensor's principal value of largest size. A coupling is the size of eQVzz/h, for the isotope's tabulated quadrupole moment Q (Stone, IAEA, INDC(NDS)-0833, 2021).", "The gradients are those of the magnetic state, whose order, uneven filling of the orbitals or slight distortion can give a site a gradient or an asymmetry that the structure's symmetry forbids. Where it makes a site's atoms differ, the largest is given. An NQR line leaves out the hyperfine field of that order, which would split it.", "The remaining notes are on the crystal's structure and ground state.", "r²SCAN puts the magnetic metals Cr, Fe and Co too low in energy beside many of their compounds, so one that has been made can seem unstable, most of all where that element is among its competing phases.", "r²SCAN can give a metal moments that are too large, or that the real one lacks, and can choose the wrong order."], "caution": "Some of these results are doubtful; see the notes after them.", "values": {"sites": {"Y": {"Vzz_1e21_V_per_m2": 13.0, "asymmetry": 0.06}, "Co": {"Vzz_1e21_V_per_m2": -4.28, "asymmetry": 0.86, "isotope": "59Co", "quadrupole_coupling_size_MHz": 43.4, "highest_NQR_line_MHz": 8.58}, "Rh": {"Vzz_1e21_V_per_m2": -7.28, "asymmetry": 0.56}, "B": {"Vzz_1e21_V_per_m2": -0.28, "asymmetry": 0.4, "Vzz_axis": "along c", "isotope": "11B", "quadrupole_coupling_size_MHz": 0.278, "highest_NQR_line_MHz": 0.143}}}, "structure": {"cell": {"a": 5.08, "b": 9.074, "c": 3.004}, "sites": [["Y", "2a", 0, 0, 0], ["Co", "4f", 0.25, 0.25, 0.5], ["Rh", "2c", 0.5, 0, 0.5], ["B", "4i", 0, 0.3207, 0]], "relaxed_in": "r²SCAN", "starting_structure": "a calculated one, made by putting other elements into a structure from the Materials Project or the Crystallography Open Database and relaxing it with the learned potential PET-OMat"}, "ground_state": {"method": "r²SCAN", "program": "dft", "energy_above_hull_meV_per_atom": 31, "magnetic_order": "antiferromagnetic"}, "notes_on_the_results": {"notes": ["By Löwdin's projections, B's p orbital along the axis of Vzz holds 0.91 electrons, and the two across it 0.90 each on average. These counts move charge from anions to cations, so they compare only between sites with like neighbours, and to about 0.03 electron. In our tests an imbalance of under 0.2 electron followed the gradient poorly.", "At Y, Co and Rh, a coarser mesh of k-points may change the gradient by up to a quarter, or by 0.04 × 10²¹ V/m² where it is small.", "Where the asymmetry is near 1, Vzz's sign and axis say little."]}, "run_times": {"this_property": ["r²SCAN single point with electric field gradients, 2 runs (12 atoms, spin-polarised): 24 s (616 k-points) and 46 s (1,350 k-points) on 16 vCPUs (AMD EPYC).", "r²SCAN single point (12 atoms, 616 k-points, spin-polarised): 34 s on 16 vCPUs (AMD EPYC).", "Together these used 28 vCPU-minutes."]}}